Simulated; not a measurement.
{"formula": "Ag2CdSnTe3S", "space_group": "Cm", "property": "band gap under pressure", "method": {"name": "r²SCAN+rVV10, from cells of slightly less and more volume with the shape and atoms relaxed, at 0 K", "program": "dft", "known_error": "In our tests of r²SCAN on nine mostly stiff crystals without moments, the gap's dE/d ln V was on average 1.0 eV from the measured one and its dE/dP 7 meV per GPa, though a soft crystal's error per GPa can be many times that."}, "notes": ["The remaining notes are on the crystal's structure and ground state.", "The ground state's two gaps alone don't show whether spin–orbit coupling has inverted the bands.", "r²SCAN+rVV10 puts Cu's and Ag's filled d levels too high, so such a compound's gap is typically 0.6 to 1.1 eV too narrow, and can close."], "caution": "Some of these results are doubtful; see the notes after them.", "structure": {"cell": {"a": 8.717, "b": 8.92, "c": 7.634, "beta": 124.19}, "sites": [["Ag", "4b", 0, 0.2223, 0], ["Cd", "2a", 0.4851, 0, 0.4593], ["Sn", "2a", 0.0106, 0, 0.4704], ["Te", "2a", 0.6248, 0, 0.2001], ["Te", "4b", 0.1201, 0.2478, 0.7316], ["S", "2a", 0.1262, 0, 0.2415]], "relaxed_in": "r²SCAN+rVV10", "starting_structure": "a calculated one from the Open Quantum Materials Database"}, "values": {"gap_slope_with_pressure_meV_per_GPa": null, "gap_slope_with_log_volume_eV": null, "least_direct_gap_slope_with_log_volume_eV": null, "hydrostatic_bulk_modulus_GPa": 45.8}, "ground_state": {"method": "r²SCAN+rVV10", "program": "dft", "energy_above_hull_meV_per_atom": 53, "band_gap_eV": 0.24, "band_gap_with_spin_orbit_eV": 0.15, "magnetic_order": "none"}, "notes_on_the_results": {"notes": ["With 1% less and more volume (steps of 0.01 in ln V), and the shape and atoms relaxed, the pressure changes by +0.46 and −0.45 GPa, which is a bulk modulus of 45.8 GPa. Each 1% of volume changes a by 0.37%, b by 0.30% and c by 0.34%, and the angles too.", "The r²SCAN+rVV10 gap changes by +37 meV when squeezed and by −30 meV when stretched. Those make no single slope. The squeezed side alone gives a dE/d ln V of −3.72 eV and the stretched side −2.98, and neither counts as a result.", "The least direct gap changes by +41 meV when squeezed and by −33 meV when stretched. Those make no single slope. The squeezed side alone gives a dE/d ln V of −4.11 eV and the stretched side −3.27, and neither counts as a result.", "Spin–orbit coupling may invert the bands, and these values, which leave it out, could then be far off."]}, "run_times": {"this_property": ["r²SCAN+rVV10 relaxation in a fixed cell, 7 runs (8 atoms, 144 k-points): from 12 s (1 step) to 29 s (6 steps) on 16 vCPUs (AMD EPYC), summing to 2.7 min.", "r²SCAN+rVV10 single point with band energies, 3 runs (8 atoms, 100 k-points): from 17 s (bands at 147 k-points) to 18 s (bands at 148 k-points) on 16 vCPUs (AMD EPYC), summing to 52 s.", "Together these used 57 vCPU-minutes."]}}